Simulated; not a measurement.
{"formula": "Er2SiO5", "space_group": "C2/c", "property": "electronic permittivity and Born charges", "method": {"name": "HSE06 perturbation theory, with the ions held, on the structure from r²SCAN", "program": "our DFT code", "known_error": "In our tests of HSE06 on 19 crystals without moments, the electronic permittivity was typically 2% from the measured one, and at worst 35% too low, but no tested crystal had 4f in the core."}, "notes": ["The indices and the reflectance, at normal incidence, hold well below the gap and above the vibrations, and the polarisability is by Clausius and Mossotti's relation. A single permittivity is a mean over directions, and the single index and the reflectance follow from the mean electronic permittivity. The principal indices are listed lowest first, and the birefringence is their spread.", "Tensors have x along a and y in the plane of a and b, and a Born tensor is that of the atom at its site's listed position, with a row for each direction of the field. An element's sites are numbered in the structure's order.", "The structure's stability wasn't tested in HSE06.", "The remaining notes are on the crystal's structure and ground state.", "Er is calculated as trivalent, with its 4f electrons held in the core, so their moment and levels are left out. Its PAW file is pslibrary's, regenerated with an added f projector that was set by agreement with VASP.", "The gap in r²SCAN is usually too narrow, but the 4f levels that are left out, above all Pr's and Tb's, can really lie inside a wide gap, and make the real one narrower still."], "structure": {"cell": {"a": 14.332, "b": 6.659, "c": 10.281, "beta": 122.24}, "sites": [["Er", "8f", 0.0365, 0.244, 0.465], ["Er", "8f", 0.1405, 0.1255, 0.835], ["Si", "8f", 0.1819, 0.4083, 0.3079], ["O", "8f", 0.0182, 0.0968, 0.8983], ["O", "8f", 0.0888, 0.4982, 0.1404], ["O", "8f", 0.1188, 0.2102, 0.3206], ["O", "8f", 0.2012, 0.4318, 0.9396], ["O", "8f", 0.2025, 0.1478, 0.675]], "relaxed_in": "r²SCAN", "starting_structure": "a calculated one from the Materials Project"}, "values": {"electronic_permittivity": 3.17, "refractive_index": 1.78, "principal_refractive_indices": [1.775, 1.775, 1.796], "birefringence": 0.021, "reflectance_below_the_gap": 0.079, "electronic_polarisability_Å3_per_formula_unit": 10.4, "electronic_permittivity_tensor": [[3.16, 0, -0.02], [0, 3.15, 0], [-0.02, 0, 3.22]], "born_charges_e": [{"site": "Er1", "mean": 3.67, "tensor": [[3.37, -0.1, -0.2], [-0.11, 3.73, -0.02], [-0.23, -0.02, 3.91]]}, {"site": "Er2", "mean": 3.72, "tensor": [[3.78, 0.41, -0.03], [0.39, 3.6, 0.12], [0.1, 0.1, 3.78]]}, {"site": "Si", "mean": 3.22, "tensor": [[3.43, 0.11, 0.27], [0.06, 3.15, 0.11], [0.15, 0.02, 3.08]]}, {"site": "O1", "mean": -2.35, "tensor": [[-2.73, 0.19, 0.42], [0.25, -2.02, 0.01], [0.42, 0.08, -2.31]]}, {"site": "O2", "mean": -2.04, "tensor": [[-1.44, -0.26, -0.35], [-0.25, -2.29, 0.36], [-0.36, 0.27, -2.37]]}, {"site": "O3", "mean": -2.1, "tensor": [[-2.01, -0.41, 0.17], [-0.42, -2.49, 0.11], [0.2, 0.13, -1.82]]}, {"site": "O4", "mean": -2.06, "tensor": [[-1.49, -0.19, -0.28], [-0.19, -2.31, 0.26], [-0.23, 0.27, -2.37]]}, {"site": "O5", "mean": -2.06, "tensor": [[-2.91, 0.26, -0.01], [0.29, -1.37, 0.17], [-0.05, 0.16, -1.91]]}]}, "measured": ["Measured: refractive index 1.825 (at 589 nm, greatest principal value).", "Measured: refractive index 1.807 (at 589 nm, least principal value)."], "ground_state": {"method": "r²SCAN", "program": "our DFT code", "energy_above_hull_meV_per_atom": 0, "magnetic_order_without_4f_moments": "none"}, "run_times": {"this_property": ["Our DFT code, HSE06 single point (32 atoms, 12 k-points): 1.8 min on 16 vCPUs (AMD EPYC).", "Our DFT code, HSE06 DFPT permittivity and Born charges with their ground state (32 atoms, 12 k-points): 8.7 min on 32 vCPUs (Intel Xeon).", "Together these used 5.1 vCPU-hours."]}}